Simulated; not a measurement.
{"formula": "CsNiAcF6", "space_group": "Imma", "property": "orbital make-up of the electronic states", "method": {"name": "r²SCAN+U (U = 2.4 eV on Ni), with Löwdin's projections of the states", "program": "our DFT code", "known_error": "In our tests on eleven compounds of Cr to Ni, VASP's U, which acts on other orbitals than our DFT code's, gave the d states 1 to 9 points more of the valence edge, in one made the lowest empty state another band's, and moved the d states' centre up by up to 0.4 eV and the anion's p down by up to 0.6 in the five where those were compared, while another choice of orbitals often changes a share by 10 to 60% of itself."}, "notes": ["Our DFT code projects the states on free atoms' orbitals, made orthogonal by Löwdin's method, and our own script averages over energy, so counts and shares are approximate.", "A shell's centre is the mean energy of the middle 80% of its filled states, over all its element's atoms, and its marks are the means around their 10% and 90% points. Its count includes its share of the bonds, so a formally empty shell has one too.", "What a shell has below the lowest energy that is counted, as in the 2s bands of N, O and F, is left out, so its count can be short.", "Energies are from the valence-band top, and states are counted down to −12 eV, or −17 for Cs 5p. A shell may have gaps between its marks, so its centre is a mean and needn't be a level. Weight in a distant band can pull a mark far out, and the centre too.", "The U lowers the filled states of the shell that it acts on and raises the empty ones, so these figures depend on its size.", "The shares of the highest filled and the lowest empty state are means over any states that are degenerate with them. Those within 0.3 eV can differ, since a flatter band nearby can outweigh that state.", "The rest of the states lies in shells that aren't named, such as most elements' outer s, or in no orbital, as between the atoms. Most metals' empty p shells aren't projected on, so their neighbours' counts and shares take in part of that weight.", "The empty d shell of Cs isn't projected on, so the other atoms' shares take in part of that weight.", "The d shell of Ac is wide enough to take in part of the neighbours' states, so its weight in the filled states can be too high.", "The f shell of Ac is empty in the free atom, so its count is mixed in from other states, and its weight in the filled states depends much on the projection.", "These states are calculated without spin–orbit coupling, which would split Cs 5p.", "The remaining notes are on the crystal's structure and ground state.", "In our tests on five chlorides and bromides, the gap in r²SCAN with a U was up to 1.5 eV too narrow. We have tested no fluoride, whose gap may be several eV too narrow.", "r²SCAN+U can choose the wrong magnetic order, or give one to a crystal that really has none."], "values": {"filled_shells": {"Cs 5p": {"electrons_per_atom": 5.9, "centre_eV": -5.61, "lower_mark_eV": -5.8, "upper_mark_eV": -4.2}, "Ni 3d": {"electrons_per_atom": 8.1, "centre_eV": -1.49, "lower_mark_eV": -4.4, "upper_mark_eV": -0.1}, "Ac 6d": {"electrons_per_atom": 0.8, "centre_eV": -3.38, "lower_mark_eV": -5.0, "upper_mark_eV": -1.7}, "Ac 5f": {"electrons_per_atom": 0.4, "centre_eV": -2.89, "lower_mark_eV": -5.0, "upper_mark_eV": -1.4}, "F 2p": {"electrons_per_atom": 5.6, "centre_eV": -2.61, "lower_mark_eV": -4.3, "upper_mark_eV": -1.2}}, "shares_within_0.3_eV_of_the_valence_band_top_percent": {"Ni 3d": 66, "F 2p": 32, "the rest": 1}, "shares_within_0.3_eV_of_the_conduction_band_bottom_percent": {"Ni 3d": 88, "F 2p": 8, "Ac 6d": 1, "the rest": 3}, "shares_of_the_highest_filled_state_percent": {"F 2p": 49, "Ni 3d": 49, "the rest": 2}, "shares_of_the_lowest_empty_state_percent": {"Ni 3d": 83, "F 2p": 7, "Ac 6d": 2, "the rest": 8}}, "structure": {"cell": {"a": 7.599, "b": 8.349, "c": 10.285}, "sites": [["Cs", "4e", 0, 0.25, 0.5813], ["Ni", "4c", 0.25, 0.25, 0.25], ["Ac", "4a", 0, 0, 0], ["F", "4e", 0, 0.25, 0.1739], ["F", "4e", 0, 0.25, 0.8769], ["F", "16j", 0.2258, 0.0767, 0.3828]], "relaxed_in": "r²SCAN+U (U = 2.4 eV on Ni)", "starting_structure": "a calculated one from the Alexandria database"}, "ground_state": {"method": "r²SCAN+U", "program": "our DFT code", "energy_above_hull_meV_per_atom": 87, "magnetic_order": "antiferromagnetic"}, "notes_on_the_results": {"notes": ["The highest energy at which Cs 5p holds most of the states is −5.32 eV, with no empty range between that and the next filled states."]}, "run_times": {"this_property": ["Our DFT code, r²SCAN+U single point with density of states (18 atoms, 4×4×4 k-mesh, 9×9×9 k-mesh for the density of states, spin-polarised): 3.3 min on 16 vCPUs (Intel Xeon)."]}}